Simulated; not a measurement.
{"formula": "BaMg2Ga", "space_group": "Cmcm", "property": "orbital make-up of the electronic states", "method": {"name": "r²SCAN, with Löwdin's projections of the states", "program": "our DFT code", "known_error": "In our tests on 61 crystals, our DFT code and VASP agreed within 0.05 eV on a centre and 1 point on a share nine times in ten, but another choice of orbitals often changes a share by 10 to 60% of itself, and typically moves a centre by 0.1 eV, or by 0.3 for an early metal's d and 0.7 for a metal's p."}, "notes": ["Our DFT code projects the states on free atoms' orbitals, made orthogonal by Löwdin's method, and our own script averages over energy, so counts and shares are approximate.", "A shell's centre is the mean energy of the middle 80% of its filled states, over all its element's atoms, and its marks are the means around their 10% and 90% points. Its count includes its share of the bonds, so a formally empty shell has one too.", "Energies are from the Fermi level, and states are counted down to −17 eV. A shell may have gaps between its marks, so its centre is a mean and needn't be a level. Weight in a distant band can pull a mark far out, and the centre too.", "Densities of states are of both spins, and are converged to about 5%, except beside narrow peaks and in dips. Those at the Fermi level are averaged over about 0.1 eV, so beside a steep edge they take in its tail.", "The rest of the states lies in shells that aren't named, such as most elements' outer s, or in no orbital, as between the atoms. Most metals' empty p shells aren't projected on, so their neighbours' counts and shares take in part of that weight.", "The empty d shell of Ba is projected on for the shares, and not for the counts.", "The d shell of Ba is wide enough to take in part of the neighbours' states, so its weight at the Fermi level can be too high.", "These states are calculated without spin–orbit coupling, which would split Ba 5p."], "values": {"filled_shells": {"Ba 5p": {"electrons_per_atom": 6.0, "centre_eV": -13.94, "lower_mark_eV": -14.2, "upper_mark_eV": -13.8}, "Ga 4s": {"electrons_per_atom": 1.7, "centre_eV": -6.03, "lower_mark_eV": -7.2, "upper_mark_eV": -2.3}, "Ga 4p": {"electrons_per_atom": 3.8, "centre_eV": -1.63, "lower_mark_eV": -3.6, "upper_mark_eV": -0.3}}, "states_at_the_fermi_level_per_eV_per_atom": 0.58, "mean_states_per_eV_per_atom_in_ranges_from_the_fermi_level": {"−1.5 to 0 eV": 0.61, "−0.3 to 0 eV": 0.71, "0 to 0.3 eV": 0.45, "0 to 1.5 eV": 0.48}, "shares_at_the_fermi_level_percent": {"Ba 5d": 41, "Ga 4p": 34, "Ga 4s": 1, "the rest": 24}, "states_at_the_fermi_level_per_eV_per_atom_of_its_element": {"Ba 5d": 0.97, "Ga 4s": 0.022, "Ga 4p": 0.8}}, "structure": {"cell": {"a": 4.625, "b": 12.637, "c": 8.034}, "sites": [["Ba", "4c", 0, 0.0519, 0.25], ["Mg", "8f", 0, 0.3291, 0.0617], ["Ga", "4c", 0, 0.7743, 0.25]], "relaxed_in": "r²SCAN", "starting_structure": "a calculated one from the Alexandria database"}, "ground_state": {"method": "r²SCAN", "program": "our DFT code", "energy_above_hull_meV_per_atom": 20, "magnetic_order": "none"}, "notes_on_the_results": {"notes": ["Within 1.5 eV of the Fermi level the density of states, per eV and atom and averaged over about 0.1 eV, is highest (0.87) at +1.35 eV. Within 1.5 eV of the Fermi level it is lowest (0.26) at +0.55 eV."]}, "run_times": {"this_property": ["Our DFT code, r²SCAN single point with density of states, 2 runs (8 atoms, 320 k-points, 1,800-point k-mesh for the density of states): 25 to 29 s each on 16 vCPUs (AMD EPYC).", "Of these, the runs added for the analysis of the shells (methods run: r²SCAN) used 6.7 vCPU-minutes.", "Of these, the runs added for the analysis of the Fermi level (methods run: r²SCAN) used 7.7 vCPU-minutes.", "A calculation may also rest on runs that weren't added for it."]}}